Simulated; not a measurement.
{"formula": "NaBi(CO3)2", "space_group": "Pmc2_1", "property": "refractive index and optical absorption", "method": {"name": "r²SCAN with spin–orbit coupling, by independent particles, with the shift that would give HSE06's gap without the coupling, and without excitons, local fields or phonons", "program": "dft", "known_error": "In our tests it missed 15 measured gaps of compounds of Tl, Pb or Bi by 0.4 eV on average, mostly too low, and eight refractive indices were 4% too high."}, "notes": ["Each transition is smeared by 0.1 eV, which limits how well an onset is placed.", "Local fields, which are strong in a molecule or a molecular ion, would lower the index most along its bonds, and can halve the birefringence, though they hardly changed a carbonate's.", "The remaining notes are on the crystal's structure and ground state.", "With spin–orbit coupling a gap in r²SCAN is usually too narrow, so it needn't be nearer the real one than the gap without."], "structure": {"cell": {"a": 5.161, "b": 6.532, "c": 7.002}, "sites": [["Na", "2a", 0, 0.0479, 0], ["Bi", "2b", 0.5, 0.3537, 0.3304], ["C", "2a", 0, 0.4827, 0.9716], ["C", "2b", 0.5, 0.0743, 0.7145], ["O", "2a", 0, 0.3365, 0.4006], ["O", "2b", 0.5, 0.2537, 0.6349], ["O", "4c", 0.2183, 0.3921, 0.0016], ["O", "4c", 0.288, 0.0165, 0.2545]], "relaxed_in": "r²SCAN", "starting_structure": "a guess, made by putting other elements into another crystal's structure, and relaxing or resizing it with learned potentials"}, "values": {"refractive_index_at_long_wavelengths": 1.88, "electronic_permittivity": 3.55, "refractive_index_at_589_nm": 1.93, "refractive_index_at_589_nm_by_polarisation": {"along a": 2.01, "along b": 1.97, "along c": 1.81}, "birefringence_at_long_wavelengths": 0.19, "birefringence_at_589_nm": 0.208, "abbe_number": 27, "onset_of_direct_absorption_at_1_per_μm_eV": 4.74, "onset_above_band_gap_eV": 0.2, "onset_of_direct_absorption_at_10_per_μm_eV": 4.95, "direct_absorption_at_589_nm_per_μm": 0, "efficiency_of_an_ideal_solar_cell_0.5_μm_thick_by_direct_absorption_percent": 0.0}, "ground_state": {"method": "r²SCAN", "program": "dft", "energy_above_hull_meV_per_atom": 5, "magnetic_order": "none"}, "notes_on_the_results": {"notes": ["Every transition is moved up by 1.10 eV, which without the coupling would make the least direct gap 5.51 eV, as in HSE06. The coupling narrows r²SCAN's least direct gap by 0.82 eV, to 3.59 eV, which the shift makes 4.69 eV. It narrows r²SCAN's band gap by 0.96 eV, and the same change turns the 5.51 eV in HSE06 into 4.55 eV.", "The polarisations' onsets lie close together: their spread, from where one reaches 1 per μm to where all do, is 0.04 eV.", "Up to 12 eV, the mean ε₂, smoothed by 0.1 eV, has peaks of 4.4 at 5.5 eV, 4.1 at 8.2 eV and 4.1 at 8.9 eV.", "Without the coupling, by the same functional and shift, absorption would reach 1 per μm at 5.76 eV, which is 0.25 eV above its band gap of 5.51 eV; the spread between polarisations would be 0.31 eV; the index at 589 nm would be 1.88; the Abbe number would be 35.0; a film's efficiency would be 0.0%.", "The remaining notes are on the crystal's structure and ground state.", "The crystal lies 5 meV per atom above another structure of this formula, one from our own calculations in space group P2_1.", "Without spin–orbit coupling, a wide gap in r²SCAN of an oxide of Bi is typically within about 10% of the measured edge of absorption."]}, "run_times": {"this_property": ["r²SCAN single point (20 atoms, 48 k-points): 19 s on 4 vCPUs (Intel Xeon).", "HSE06 single point with band energies (20 atoms, 36 k-points, bands at 7 k-points): 21 s on 16 vCPUs (Intel Xeon).", "r²SCAN+SOC single point with band energies (20 atoms, 48 k-points, with a search for the band edges over many further k-points): 41 s on 16 vCPUs (Intel Xeon).", "r²SCAN+SOC single point with independent-particle optics (20 atoms, 108 k-points, 2,916-point k-mesh for the optics, 244 bands): 24 min on 16 vCPUs (Intel Xeon).", "r²SCAN single point with independent-particle optics (20 atoms, 108 k-points, 2,916-point k-mesh for the optics, 122 bands): 3.8 min on 16 vCPUs (Intel Xeon).", "r²SCAN single point with independent-particle optics (20 atoms, 72 k-points, 36-point k-mesh for the optics, 122 bands, k·p interpolation between the k-points): 77 s on 4 vCPUs (Intel Xeon).", "Together these used 7.7 vCPU-hours."]}}